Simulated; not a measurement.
{"formula": "KHg(CN)2Cl·H2O", "space_group": "Pnma", "property": "refractive index and optical absorption", "method": {"name": "r²SCAN+rVV10 by independent particles, moved to HSE06's gap, without excitons, local fields, phonons or spin–orbit coupling", "program": "dft", "known_error": "In our tests on 54 crystals with direct gaps over 1.2 eV, it missed the refractive index measured below the gap by 3% on average, while Abbe numbers were about a quarter too high, and absorption near the edge was often only half the measured."}, "notes": ["Local fields, which are strong in a molecule or a molecular ion, would lower the index most along its bonds, and can halve the birefringence, though they hardly changed a carbonate's. If p, d or f levels of Hg form a band edge, spin–orbit coupling mixes them, which can brighten a weak or forbidden transition, though not one that parity forbids, and can shrink the spread between polarisations.", "Coordinates of k are in the reciprocal axes of the conventional cell.", "The remaining notes are on the crystal's structure and ground state.", "The gap in r²SCAN+rVV10 is typically 20 to 30% too narrow, by our tests.", "With spin–orbit coupling a gap in r²SCAN+rVV10 is usually too narrow, so it needn't be nearer the real one than the gap without."], "caution": "Some of these results are doubtful; see the notes after them.", "values": {"refractive_index_at_long_wavelengths": 1.7, "electronic_permittivity": 2.89, "refractive_index_at_589_nm": 1.73, "refractive_index_at_589_nm_by_polarisation": {"along a": 1.7, "along b": 1.67, "along c": 1.82}, "birefringence_at_long_wavelengths": 0.154, "birefringence_at_589_nm": 0.15, "abbe_number": 30, "onset_of_direct_absorption_at_1_per_μm_eV": 4.34, "onset_above_band_gap_eV": 0.15, "onset_of_direct_absorption_at_10_per_μm_eV": 5.02, "direct_absorption_at_589_nm_per_μm": 0, "efficiency_of_an_ideal_solar_cell_0.5_μm_thick_by_direct_absorption_percent": 0.0}, "structure": {"cell": {"a": 8.884, "b": 4.156, "c": 18.402}, "sites": [["K", "4c", 0.2162, 0.25, 0.0192], ["Hg", "4c", 0.0199, 0.25, 0.746], ["C", "4c", 0.0468, 0.25, 0.6357], ["C", "4c", 0.4888, 0.25, 0.6441], ["O", "4c", 0.2249, 0.25, 0.4286], ["N", "4c", 0.0635, 0.25, 0.5733], ["N", "4c", 0.4675, 0.25, 0.582], ["H", "4c", 0.1172, 0.25, 0.4349], ["H", "4c", 0.239, 0.25, 0.376], ["Cl", "4c", 0.2343, 0.25, 0.2573]], "relaxed_in": "r²SCAN+rVV10", "starting_structure": "a calculated one from the Materials Cloud three-dimensional crystals database, as copied in the data set Massive Atomic Diversity"}, "ground_state": {"method": "r²SCAN+rVV10", "program": "dft", "energy_above_hull_meV_per_atom": 298, "magnetic_order": "none"}, "notes_on_the_results": {"notes": ["Every transition is moved up by 0.86 eV, which makes the least direct gap 4.34 eV, as in HSE06. The band gap in HSE06 is 4.19 eV, and without phonons nothing is absorbed between the two.", "The transition across r²SCAN+rVV10's least direct gap, at the zone-boundary point k = (0, 0.5, 0.5), is weak: its Kane energy 2|p|²/m is 0.99 eV, as a mean over polarisations (0.00 along a, 3.0 along b and 0.01 along c). Several states lie at each end, and the Kane energy is summed over those at one end. The first transition at that point whose mean Kane energy is 1 eV or more lies 0.69 eV higher.", "Some polarisation reaches 1 per μm at 4.34 eV, and at 5.41 eV all of them do, a spread of 1.07 eV. By axis, it is first reached at 4.48 eV along a, 4.34 eV along b and 5.41 eV along c.", "Up to 11 eV, the mean ε₂, smoothed by 0.1 eV, has peaks of 2.3 at 5.4 eV, 4.2 at 8.5 eV and 4.9 at 9.9 eV.", "Spin–orbit coupling, which is left out, narrows the least direct gap by 0.12 eV, and may move the onsets by as much.", "The onsets share the error of HSE06's gap. In our tests on crystals other than halides to which it gave 4 to 6 eV, HSE06 missed 14 measured band gaps by 0.4 eV on average, nearly always too narrow, and 28 edges of absorption by as much, either way."]}, "run_times": {"this_property": ["HSE06 single point with band energies (40 atoms, 15 k-points, bands at 4 k-points): 39 s on 32 vCPUs (Intel Xeon).", "r²SCAN+rVV10 single point with independent-particle optics (40 atoms, 30 k-points, 260 bands, k·p interpolation between the k-points): 48 s on 16 vCPUs (AMD EPYC).", "r²SCAN+rVV10 single point with independent-particle optics (40 atoms, 30 k-points, 1 k-point for the optics, 67 empty bands): 26 s on 16 vCPUs (AMD EPYC).", "Together these used 41 vCPU-minutes."]}}